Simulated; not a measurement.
{"formula": "Sr5Ta4O15", "space_group": "P-3c1", "property": "surface energy and band edges", "of": {"face": "(1 0 -1 1)", "termination": "SrO (out of SrO2), with 2 O at 0.13 Å, TaO at 0.78 Å, Ta at 1.41 Å, O at 1.50 Å, SrO at 1.62 Å, O (out of SrO2) at 2.04 Å, SrO at 2.17 Å, SrO2 at 2.36 Å, 2 O at 2.52 Å, SrO at 2.71 Å, O at 2.83 Å, Ta at 2.92 Å, TaO at 3.18 Å, TaO at 3.55 Å, Ta at 3.81 Å, O at 3.90 Å, SrO at 4.02 Å, 2 O at 4.20 Å, SrO2 at 4.37 Å and SrO at 4.56 Å beneath it as cut"}, "method": {"name": "r²SCAN on a slab", "program": "dft"}, "notes": ["The cut isn't flat, but goes round some atoms.", "The cut breaks 22.5 Sr–O (2.55 to 3.10 Å) and 6.0 Ta–O (1.94 to 2.04 Å) bonds per nm², for the two new faces together.", "The slab is bare and stoichiometric. A learned potential (PET-OMat) chose its cut and starting positions, from which r²SCAN relaxed it, with its middle held.", "The values leave out spin–orbit coupling.", "The remaining notes are on the crystal's structure and ground state.", "In a wide-gap oxide of Ti, V, Nb, Ta, Mo or W, the gap in r²SCAN is typically 0 to 15% below the measured edge of absorption, by our tests."], "caution": "Some of these results are doubtful; see the notes after them.", "values": {"surface_energy_J_per_m2": null, "ionisation_energy_eV": null, "electron_affinity_eV": null}, "structure": {"cell": {"a": 5.661, "c": 23.057}, "sites": [["Sr", "2a", 0, 0, 0.25], ["Sr", "4d", "1/3", "2/3", 0.0281], ["Sr", "4d", "1/3", "2/3", 0.3601], ["Ta", "4c", 0, 0, 0.0921], ["Ta", "4d", "1/3", "2/3", 0.1978], ["O", "6f", 0.4594, 0, 0.25], ["O", "12g", 0.1012, 0.3317, 0.4439], ["O", "12g", 0.1209, 0.3304, 0.6546]], "relaxed_in": "r²SCAN", "starting_structure": "a calculated one from the Materials Project", "slab": {"atoms": 240, "thickness_A": 24.0, "surface_cell": {"a": 5.66, "b": 23.74, "gamma": 83.2}}}, "ground_state": {"method": "r²SCAN", "program": "dft", "energy_above_hull_meV_per_atom": 0, "magnetic_order": "none"}, "notes_on_the_results": {"notes": ["More than 3.5 Å below the face, neighbouring atoms move 0.5 Å against each other as the slab relaxes, so it may no longer be a piece of this crystal. So its figures are unreliable, and none is given as a value.", "The remaining notes are on the crystal's structure and ground state.", "Learned potentials relaxed some other structures of this formula and put them higher, and DFT didn't calculate them, so one may still be lower."], "on_the_method": {"known_error": "None applies, since it gives no value."}}, "run_times": {"this_property": ["The learned potential PET-OMat, first guess at the structure, which DFT may not use (48 atoms): 13 s on 4 vCPUs (AMD EPYC).", "The learned potential PET-OMat, screening and relaxations of candidate slabs, 6 runs: from 10 s (at most 128 atoms) to 32 min (at most 200 atoms, 12 faces) on 16 vCPUs, summing to 45 min.", "r²SCAN relaxation in a fixed cell, 6 runs (cell with vacuum): from 15 s (48 atoms, 9 k-points, 9 steps) to 3.4 min (240 atoms, 3 k-points, 8 steps) on 16 vCPUs (AMD EPYC), summing to 8.8 min.", "r²SCAN single point, 7 runs (cell with vacuum): from 13 s (48 atoms, 16 k-points) to 2.6 min (240 atoms, 4 k-points) on 16 vCPUs (AMD EPYC), summing to 7.8 min.", "r²SCAN single point, 4 runs (48 atoms): from 21 s (9 k-points, cell with vacuum) to 43 s (24 k-points) on 4 vCPUs (AMD EPYC), summing to 2.2 min.", "r²SCAN single point with band energies, 3 runs (cell with vacuum): from 45 s (96 atoms, 16 k-points, bands at 14 k-points) to 6.7 min (240 atoms, 4 k-points, bands at 14 k-points) on 16 vCPUs (AMD EPYC), summing to 13 min.", "r²SCAN single point with band energies (48 atoms, 16 k-points, bands at 1 k-point): 14 s on 4 vCPUs (AMD EPYC).", "HSE06 single point with band energies (48 atoms, 16 k-points, bands at 1 k-point): 43 s on 32 vCPUs (AMD EPYC).", "HSE06 single point, 2 runs (cell with vacuum): 39 s (48 atoms, 9 k-points) and 5.4 min (144 atoms, 3 k-points) on 16 vCPUs (AMD EPYC).", "Together these used 22 vCPU-hours.", "These runs were for 3 cuts of its faces together."]}}